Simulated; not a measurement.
{"formula": "CrOCl", "space_group": "Pmmn", "property": "the elastic constants, and the bulk, shear and Young's moduli", "method": {"name": "small strains, starting from the crystal as relaxed in MS2", "program": "VASP 6.6.1", "run_in": "MS2", "as_run": ["VASP strained the relaxed crystal, in MS2."], "by_quantity": ["bulk modulus: MS2, Hill's mean"], "in_general": "The cell is strained slightly along each independent direction, its atoms are relaxed, and the elastic constants are read from the stresses, in the ground state's own method and magnetic order. The moduli are Hill's means for a dense polycrystal at 0 K. They say how a perfect crystal gives at first, and nothing of when it yields or breaks. Our DFT code, VASP or ABINIT gives the forces and stresses, and our own scripts fit the constants to them. Outside our DFT code they also relax the atoms, and they correct VASP's stress for its cutoff."}, "notes": ["VASP strained the relaxed crystal, in MS2."], "caution": "Some of these results are doubtful; see the notes after them.", "values": {"bulk_modulus_in_GPa": 31, "shear_modulus_in_GPa": 20, "Young's_modulus_in_GPa": 49}, "structure": {"origin_choice": 2, "cell": {"a": 3.19, "b": 3.88, "c": 8.213}, "sites": [["Cr", "2a", 0.25, 0.25, 0.0998], ["O", "2b", 0.25, 0.75, 0.0519], ["Cl", "2b", 0.25, 0.75, 0.694]], "relaxed_in": "MS2", "starting_structure": "a calculated one from the Materials Project"}, "notes_on_the_results": {"notes": ["Elastic constants in GPa (atoms relaxed under strains of about 1%, x along a and y in the plane of a and b): C₁₁ = 174, C₁₂ = 27.7, C₁₃ = 2.8, C₂₂ = 240, C₂₃ = 2.7, C₃₃ = 7.8, C₄₄ = 1.5, C₅₅ = 2.5, C₆₆ = 46.2.", "A polycrystal, by Hill's mean: bulk modulus 30.9 GPa, shear modulus 19.9 GPa, Young's modulus 49.2 GPa, Poisson's ratio 0.23. The crystal is so anisotropic that the mean is only a rough guide, since Reuss's and Voigt's bounds put the bulk modulus between 7.6 and 54.3 GPa and the shear modulus between 3.9 and 36.0 GPa."]}, "run_times": {"this_calculation": ["The learned potential PET-OMat, finite-difference Hessian to precondition DFT's relaxation, 7 runs (6 atoms): 11 to 12 s each on 4 vCPUs (AMD EPYC), summing to 78 s.", "VASP, MS2 relaxation in a fixed cell for the elastic constants, 7 runs (6 atoms, 180 k-points, spin-polarised): from 2.7 min (1 step) to 11 min (4 steps) on 16 vCPUs, summing to 46 min.", "Together these used 12 vCPU-hours."]}}